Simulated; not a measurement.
{"formula": "HfNb6Cl18", "space_group": "R-3", "property": "spin–orbit splittings at the band edges", "method": {"name": "r²SCAN with spin–orbit coupling", "program": "dft", "known_error": "In our tests on 11 semiconductors with no atom heavier than tellurium, r²SCAN's split-off energies were typically 5% under the measured ones (in Carrier and Wei, arXiv:cond-mat/0403409), while its gaps are usually too narrow, and its spin splittings have had only one test against measurement (Sakano et al., arXiv:1205.3005)."}, "notes": ["The bands, and so the gap, were made self-consistent with spin–orbit coupling, with no atom moved.", "The crystal has an inversion, which with time reversal keeps every level twofold, so no band's spins are split.", "Coordinates of k are in the reciprocal axes of the conventional cell.", "The remaining notes are on the crystal's structure and ground state.", "The gap of a halide in r²SCAN+rVV10 is typically 25 to 35% too narrow, by our tests."], "values": {"r²SCAN_gap_without_the_coupling_eV": 1.14, "r²SCAN_gap_with_the_coupling_eV": 1.12, "valence_top_at": "zone-boundary point k = (0, 0, 1.5)", "conduction_bottom_at": "zone-boundary point k = (0.5, 0, 0.5)", "valence_spin_splitting_meV": 0, "valence_spin_splitting_coefficient_α_eV_Å": 0, "conduction_spin_splitting_meV": 0, "conduction_spin_splitting_coefficient_α_eV_Å": 0}, "structure": {"cell": {"a": 9.208, "c": 24.986}, "sites": [["Hf", "3a", 0, 0, 0], ["Nb", "18f", 0.0452, 0.1995, 0.5472], ["Cl", "18f", 0.0315, 0.2329, 0.9436], ["Cl", "18f", 0.0478, 0.2459, 0.1679], ["Cl", "18f", 0.053, 0.236, 0.3882]], "relaxed_in": "r²SCAN+rVV10", "starting_structure": "a guess, made by putting other elements into another crystal's structure, and relaxing or resizing it with learned potentials"}, "ground_state": {"method": "r²SCAN+rVV10", "program": "dft", "energy_above_hull_meV_per_atom": 0, "magnetic_order": "none"}, "notes_on_the_results": {"notes": ["Without the coupling, neither edge is a threefold level that lies clear of the other bands, so no split-off energy is given."]}, "run_times": {"this_property": ["r²SCAN single point (25 atoms, 16 k-points): 20 s on 4 vCPUs (Intel Xeon).", "r²SCAN single point (25 atoms, 4×4×4 k-mesh): 19 s on 16 vCPUs (Intel Xeon).", "r²SCAN single point with band energies, 4 runs (25 atoms, 16 k-points): from 9 s (bands at 19 k-points) to 24 s (bands at 38 k-points) on 16 vCPUs (Intel Xeon), summing to 71 s.", "r²SCAN+SOC single point with band energies (25 atoms, 16 k-points, with a search for the band edges over many further k-points): 29 s on 16 vCPUs (Intel Xeon).", "Together these used 33 vCPU-minutes."]}}